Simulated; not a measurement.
{"formula": "Y3SnTe2", "space_group": "Immm", "property": "electric field gradients and quadrupole couplings", "method": {"name": "r²SCAN+rVV10", "program": "dft", "known_error": "In our tests on 74 crystals, 83 quadrupole couplings of various elements lay typically 10% from the measured ones, and within 25% four times in five, though small ones can be far off."}, "notes": ["The gradients are for atoms at rest. Vzz is the tensor's principal value of largest size. A site's number counts its element's sites in the structure's order.", "Spin–orbit coupling is left out, which can move the gradients at and beside Sn and Te. In our tests it moved some heavy elements' by next to nothing, and Bi's in Bi₂Se₃ by over half."], "caution": "Some of these results are doubtful; see the notes after them.", "structure": {"cell": {"a": 4.378, "b": 6.153, "c": 13.121}, "sites": [["Y", "2a", 0, 0, 0], ["Y", "4i", 0, 0, 0.342], ["Sn", "2d", 0.5, 0, 0.5], ["Te", "4j", 0.5, 0, 0.1693]], "relaxed_in": "r²SCAN+rVV10", "starting_structure": "a calculated one from the Alexandria database"}, "values": {"sites": {"Y1": {"Vzz_1e21_V_per_m2": -6.98, "asymmetry": 0.04}, "Y2": {"Vzz_1e21_V_per_m2": 2.88, "asymmetry": 0.24}, "Sn": {"Vzz_1e21_V_per_m2": 3.74, "asymmetry": 0.59, "Vzz_axis": "along b (towards a neighbouring Y)"}, "Te": {"Vzz_1e21_V_per_m2": -2.76, "asymmetry": 0.44}}}, "ground_state": {"method": "r²SCAN+rVV10", "program": "dft", "energy_above_hull_meV_per_atom": 0, "magnetic_order": "none"}, "notes_on_the_results": {"notes": ["By Löwdin's projections, Sn's p orbital along the axis of Vzz holds 1.13 electrons, and the two across it 1.15 each on average. These counts move charge from anions to cations, so they compare only between sites with like neighbours, and to about 0.03 electron. In our tests an imbalance of under 0.2 electron followed the gradient poorly.", "At Y1, Y2 and Te, a coarser mesh of k-points may change the gradient by up to a quarter, or by 0.04 × 10²¹ V/m² where it is small."]}, "run_times": {"this_property": ["r²SCAN+rVV10 single point with electric field gradients, 2 runs (6 atoms): 10 s (1,125 k-points) and 20 s (2,560 k-points) on 16 vCPUs.", "r²SCAN+rVV10 single point (6 atoms, 480 k-points): 20 s on 4 vCPUs (AMD EPYC).", "Together these used 9.3 vCPU-minutes."]}}